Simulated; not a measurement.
{"formula": "Eu3Fe5O12", "space_group": "Ia-3d", "property": "relaxed structure and ground state", "method": {"name": "r²SCAN+rVV10", "program": "dft", "in_general": "The crystal is relaxed with density functional theory in a plane-wave PAW code, using r²SCAN+rVV10, with spin. That is r²SCAN, a meta-GGA functional, with the nonlocal rVV10 term for dispersion forces. DFT starts from a learned potential's guess (PET-MAD or PET-OMat) where that lies near the starting structure, and from the starting structure too where the guess goes far. A few collinear magnetic orders are tried wherever a moment survives, and the relaxation keeps the starting symmetry unless such an order lowers it. All this is at 0 K, for perfectly ordered crystals, without zero-point energy, spin–orbit coupling or a Hubbard U.", "caveats": ["r²SCAN puts Eu's filled 4f levels too high, which narrows the gap of a compound of divalent Eu or closes it, and its volume can be 5% too small. It also binds trivalent Eu too weakly, by about 0.6 eV for each Eu atom beyond its usual error, in our test against measurement."]}, "notes": ["r²SCAN puts Eu's filled 4f levels too high, which narrows the gap of a compound of divalent Eu or closes it, and its volume can be 5% too small. It also binds trivalent Eu too weakly, by about 0.6 eV for each Eu atom beyond its usual error, in our test against measurement."], "caution": "Some of these results are doubtful; see the notes after them.", "structure": {"cell": {"a": 12.436}, "sites": [["Eu", "24c", 0.125, 0, 0.25], ["Fe", "16a", 0, 0, 0], ["Fe", "24d", 0.375, 0, 0.25], ["O", "96h", 0.0286, 0.0544, 0.649]], "relaxed_in": "r²SCAN+rVV10", "starting_structure": "a measured one from the Crystallography Open Database", "before_relaxation": {"space_group": "Ia-3d", "cell": {"a": 12.497}, "sites": [["Eu", "24c", 0.125, 0, 0.25], ["Fe", "16a", 0, 0, 0], ["Fe", "24d", 0.375, 0, 0.25], ["O", "96h", 0.0278, 0.0555, 0.6485]]}}, "values": {"volume_Å3_per_atom": 12.02, "density_g_per_cm3": 6.4, "formation_energy_eV_per_atom": -2.357, "cohesive_energy_eV_per_atom": 5.66, "band_gap_eV": 0.21, "least_direct_gap_eV": 0.3, "magnetic_order": "ferrimagnetic", "net_spin_moment_μB_per_formula_unit": 13.0, "largest_atomic_spin_moment_μB": 6.01}, "measured": ["Measured at an unlisted temperature: a = 12.497 Å (Izvestiya Akademii Nauk SSSR, Neorganicheskie Materialy 9, 809, 1973; COD 1525933). The relaxed volume is 1.5% smaller. In the measured cell, the relaxed fractional coordinates put every atom within 0.02 Å of its measured place."], "notes_on_the_results": {"notes": ["Relaxed Eu₃Fe₅O₁₂: space group Ia-3d, 80 atoms in the primitive cell, 12.02 Å³ per atom, 6.40 g/cm³", "Neighbours: Eu has 8 O (4 at 2.38 and 4 at 2.48 Å). Fe1 has 6 O at 2.00 Å [FeO₆ octahedron, angles 85 to 95°]. Fe2 has 4 O at 1.86 Å [FeO₄ tetrahedron, angles 100 to 114°]. O has 2 Fe at 1.86 and 2.00 Å (128° apart) and 2 Eu at 2.38 and 2.48 Å. The shortest Eu–Fe distance is 3.11 Å, Fe–Fe 3.48 Å and Eu–Eu 3.81 Å.", "Formation energy: −2.357 eV per atom, from distorted bcc Eu (space group Cmme, antiferromagnetic in r²SCAN+rVV10), ferromagnetic bcc Fe (space group Im-3m) and O₂ molecules.", "A moment of about 6 μB marks Eu as trivalent, or nearly so. The real trivalent ion has no moment in its ground state, since its orbital moment, which is left out here, cancels its spin. r²SCAN+rVV10 also puts its one empty majority-spin 4f level at or just above the Fermi level, which closes any real gap or makes it far too narrow.", "Magnetism: ferrimagnetic, with a net moment of 13.00 μB per formula unit (μ₀M = 0.630 T). Fe spins are opposed in all of the Fe1–Fe2 pairs at 3.48 Å and in none of the Fe2–Fe2 pairs at 3.81 Å. The moments within atomic spheres, whose radii are about 0.4 of each atom's shortest bond and so grow with it, are Eu 6.01, Fe1 3.78, Fe2 −3.55, O −0.12 μB.", "This is the lowest state found from 79 collinear starts. On the structure relaxed from parallel spins, rougher runs with fewer k-points give the states these energies in meV per Eu or Fe atom, by the share of pairs that are opposed: this order (all of Fe1–Fe2 at 3.50 Å, none of Eu–Eu at 3.83 Å and all of Eu–Fe2 at 3.13 Å), −174; all of Fe1–Fe2 at 3.50 Å, 2/3 of Eu–Eu at 3.83 Å and 1/3 of Eu–Fe2 at 3.13 Å, −167; all of Fe1–Fe2 at 3.50 Å, 1/3 of Eu–Eu at 3.83 Å and 1/6 of Eu–Fe2 at 3.13 Å, −166; parallel, 0; Eu opposed to Fe (none of Fe1–Fe2 at 3.50 Å, none of Eu–Eu at 3.83 Å and all of Eu–Fe2 at 3.13 Å), +2.1. With each relaxed and with the full k-points, this state lies 179 meV per Eu or Fe atom below parallel spins. The list leaves out further states, from −165 up.", "Band gap (r²SCAN+rVV10): 0.21 eV, from the top of the valence bands at Γ in the minority spin to the bottom of the conduction bands at Γ in the other. The least direct gap within one spin is 0.30 eV, at Γ."], "on_the_method": {"caveats": ["A moment of about 6 μB marks Eu as trivalent, or nearly so. The real trivalent ion has no moment in its ground state, since its orbital moment, which is left out here, cancels its spin. r²SCAN+rVV10 also puts its one empty majority-spin 4f level at or just above the Fermi level, which closes any real gap or makes it far too narrow."]}}, "run_times": {"this_calculation": ["The learned potential PET-OMat, first guess at the structure, which DFT may not use (80 atoms): 8 s on 4 vCPUs (AMD EPYC).", "r²SCAN+rVV10 single point, 83 runs (spin-polarised): from 19 s to 3.4 min (both of those: 80 atoms, 3×3×3 k-mesh, light settings) on 16 vCPUs, summing to 2.1 h.", "r²SCAN+rVV10 relaxation, 4 runs (80 atoms, 3×3×3 k-mesh, spin-polarised): from 48 s (5 steps) to 2.5 min (6 steps) on 16 vCPUs (AMD EPYC), summing to 6.2 min.", "r²SCAN+rVV10 single point with band energies, 3 runs (80 atoms, 4×4×4 k-mesh, spin-polarised): from 67 s (bands at 2 k-points) to 2.0 min (bands at 22 k-points) on 16 vCPUs (AMD EPYC), summing to 4.6 min.", "Together these used 36 vCPU-hours."]}}